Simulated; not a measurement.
{"formula": "SiC", "crystal": "4H-SiC", "space_group": "P6_3mc", "property": "how much a point defect lowers the lattice thermal conductivity", "of": {"defect": "Au on Si's site", "site": "2b (0.3333, 0.6667, 0.25)", "charge": 0, "unpaired_electrons": 3, "guest's_distance_from_that_site_in_r²SCAN_Å": 0.01, "masses_amu": {"Au": 197.0, "Si": 28.1}, "1e20_per_cm3_as_percent_of_the_atoms": 0.1}, "series": ["Defects on Si's site in 4H-SiC, at a charge of 0, as scatterers of heat", "Au on Si's site in 4H-SiC, at each charge, as a scatterer of heat", "Au on Si's site in different crystals, at a charge of 0, as a scatterer of heat"], "method": {"programs": "VASP 6.6.1 for the forces, phono3py 4.13 for three-phonon scattering and the Boltzmann equation, FourPhonon 1.3 for four-phonon scattering, and our own scripts for the sum over the three lowest branches, isotope scattering (by Tamura's formula), relaxations, force constants and T-matrix", "steps": ["The defect's spin and starting structure were taken from a separate search of ours in VASP, among several structures. By that search's energies in r²SCAN, set against HSE06's band edges, this is its stable charge for Fermi levels from 0.76 to 1.75 eV above the valence-band top, in a gap of 3.14 eV.", "It was relaxed in r²SCAN in supercells of 72 and 256 sites, and from r²SCAN's structure in HSE06 and in PBEsol in 72, each at that method's own lattice constants, with its spin held. Since one k-point can distort a defect in the small supercell, r²SCAN relaxed it there with 3 symmetric ones, and the force that one alone then leaves was taken out of the other two methods' relaxations. Its distances and stretching constants are given for the large supercell in r²SCAN, and for the small one in the other two. ", "In each of those, force constants were calculated for the guest and its first neighbours, and for any far-moved or spin-bearing atoms and their neighbours, by moves of ±0.02 Å, with symmetry used for equivalent atoms. In r²SCAN's small supercell that was done for the nearest 17 atoms, out to about the second neighbours, and every method takes the outer ones' part from there. HSE06 and PBEsol take the change from the small supercell to the large one from r²SCAN. Further out, to about 8 Å, the change in the force constants comes from the defect's strain and the pure crystal's third-order constants.", "Each phonon's rate of scattering is the T-matrix's, which holds to all orders for one defect in an endless crystal (after Mingo and others, 2010). It's averaged over the defect's orientations, multiplied by the concentration, and added to the phonon's other rates. A rate that is given for a frequency is a weighted mean over the phonons within about 12% of it, each scaled to it as the fourth power (or within about 20% and as the square, for the pure crystal's). So near a sharp resonance it can be far from the rate at that very frequency. Mass and bonds interfere, so their separate parts don't add up to the whole. A resonance here is a frequency at which one scattering channel's phase shift rises through an odd multiple of π/2, where that channel scatters as strongly as it can. It may be sharp or very broad, and is counted only if the shift goes on by at least 0.1π before it falls back. The shifts are found with the crystal's spectrum smoothed over about 0.2% of its highest frequency, so a resonance that needs a sharper feature of that spectrum, such as a flat band's edge, isn't counted. In 200 tests on coarser grids of frequencies and wavevectors, 96% gave the same result within 3%. In the others the lowest resonance moved by up to 60%, or was found on only one grid.", "The pure crystal was relaxed in each method, at 0 K and with no thermal expansion. HSE06's was relaxed in r²SCAN with the hybrid's change in the forces and stress added, as found in a supercell of 72 atoms.", "Its harmonic force constants come from moving each atom by ±0.02 Å, in r²SCAN in a supercell of 256 atoms. HSE06's and PBEsol's are those, plus the method's own difference from r²SCAN in 72 atoms. Each supercell has one k-point, away from Γ, and a cutoff of 420 eV. The dipoles' long-range part has VASP's Born charges in PBEsol, and the electronic permittivity in r²SCAN from our DFT code. It's multiplied by 1.02 in HSE06 and 0.92 in PBEsol, as fitted to their distant force constants.", "Its third- and fourth-order constants were fitted to the forces in small, randomly shaken supercells, in r²SCAN and in PBEsol. HSE06 has no fit of its own. It takes r²SCAN's, with the third order multiplied by 1.03, the ratio of the two methods' cubic forces in one shaken supercell.", "The conductivity is the lattice's alone, with three-phonon, four-phonon and natural isotope scattering, and is a mean over directions unless one is named. Relaxation times were summed over a mesh of 3,703 wavevectors, except in the three lowest branches, which our own script summed over 6,000 distinct ones that crowd towards Γ. There the three- and four-phonon rates are interpolated, with the three-phonon ones near Γ calculated on meshes two and four times as fine. For longer waves than were calculated, both are taken to fall as the square of the frequency. What the full solution of the Boltzmann equation adds to the relaxation times' result was taken from a mesh of 1,125 wavevectors, and the tunnelling between branches was added."], "known_error": "This method missed our pass mark against measurements at 300 K. For 11 impurities that give few free carriers, r²SCAN's added thermal resistivity is typically off by a factor of 1.6, either way, where the mark was 1.5. The worst three are off by 2.5 to 3, and the conductivity itself typically by 22%. Of 21 pairs of their samples that differ clearly, 15 are in the right order. A twelfth impurity gave no result. The change in the force constants is cut off beyond the nearest atoms, in every method alike. Against r²SCAN's own forces for a frozen sound wave, on ten dopants, that put the bonds' part of the scattering off by about 10% in the middle of the acoustic band, and by a typical factor of 1.5 (2.7 at worst) at the lowest frequencies tested, either way. Against published calculations of 12 defects, r²SCAN's added resistivity is within 40% for nine. For three shallow dopants it's about two to four times smaller than theirs, which we haven't explained."}, "results": {"r²SCAN": {"mean_conductivity_at_300_K_W_per_m_K": {"pure": 412, "1e17 per cm³": 408, "1e18 per cm³": 385, "1e19 per cm³": 297, "1e20 per cm³": 130, "1e21 per cm³": 31.7}, "defects_per_cm3_that_lower_it_by": {"a tenth": 1.8e+18, "half": 3.6e+19}, "with_1e20_defects_per_cm3": {"fall_at_300_K_percent": 68, "added_thermal_resistivity_at_300_K_m_K_per_kW": 5.3, "conductivity_at_300_K_with_part_of_the_scattering_W_per_m_K": {"the change of mass alone": 126, "the change of the bonds alone": 244}, "other_conductivities_W_per_m_K": {"across c, at 300 K": {"pure": 438, "with_defects": 136}, "along c, at 300 K": {"pure": 360, "with_defects": 118}, "at 200 K": {"pure": 898, "with_defects": 169}, "at 400 K": {"pure": 260, "with_defects": 107}, "at 600 K": {"pure": 150, "with_defects": 80.6}, "with boundaries that limit free paths to 20 nm, at 300 K": {"pure": 32.1, "with_defects": 25.5}, "with boundaries that limit free paths to 100 nm, at 300 K": {"pure": 93.8, "with_defects": 55.7}, "with boundaries that limit free paths to 1000 nm, at 300 K": {"pure": 233, "with_defects": 88.5}}, "below_which_half_of_the_heat_is_carried_by_relaxation_times_at_300_K": {"frequency_THz": {"pure": 5.1}, "free_path_nm": {"pure": 700}}, "mean_scattering_rates_of_phonons_at_300_K_per_ns": {"2 THz": {"by_the_defects": 10, "by_their_mass_alone": 4.3, "by_their_bonds_alone": 0.12, "in_the_pure_crystal": 1.9}, "3 THz": {"by_the_defects": 1200, "by_their_mass_alone": 56, "by_their_bonds_alone": 0.7, "in_the_pure_crystal": 6.6}, "4 THz": {"by_the_defects": 75, "by_their_mass_alone": 790, "by_their_bonds_alone": 2.8, "in_the_pure_crystal": 6.6}, "6 THz": {"by_the_defects": 40, "by_their_mass_alone": 130, "by_their_bonds_alone": 44, "in_the_pure_crystal": 22}, "8 THz": {"by_the_defects": 64, "by_their_mass_alone": 62, "by_their_bonds_alone": 140, "in_the_pure_crystal": 30}, "12 THz": {"by_the_defects": 97, "by_their_mass_alone": 68, "by_their_bonds_alone": 85, "in_the_pure_crystal": 100}}}, "lowest_resonance": {"frequency_THz": 2.9}, "the_guest's_neighbours": [{"to": "3 C", "distance_Å": 2.12, "stretching_constant_eV_per_Å2": 6.4}, {"to": "1 C", "distance_Å": 2.14, "stretching_constant_eV_per_Å2": 5.9}], "Si's_neighbours_in_the_pure_crystal": [{"to": "4 C", "distance_Å": 1.89, "stretching_constant_eV_per_Å2": 10.0}], "principal_stiffnesses_against_moving_that_atom_alone_eV_per_Å2": {"Au": [12.4, 12.6, 12.6], "Si in the pure crystal": [25.7, 26.5, 26.5]}}, "HSE06": {"mean_conductivity_at_300_K_W_per_m_K": {"pure": 454, "1e17 per cm³": 449, "1e18 per cm³": 421, "1e19 per cm³": 318, "1e20 per cm³": 135, "1e21 per cm³": 32.5}, "defects_per_cm3_that_lower_it_by": {"a tenth": 1.6e+18, "half": 3.2e+19}, "with_1e20_defects_per_cm3": {"fall_at_300_K_percent": 70, "added_thermal_resistivity_at_300_K_m_K_per_kW": 5.2, "conductivity_at_300_K_with_part_of_the_scattering_W_per_m_K": {"the change of mass alone": 132, "the change of the bonds alone": 262}, "other_conductivities_W_per_m_K": {"across c, at 300 K": {"pure": 482, "with_defects": 141}, "along c, at 300 K": {"pure": 396, "with_defects": 122}, "at 200 K": {"pure": 973, "with_defects": 173}, "at 400 K": {"pure": 287, "with_defects": 112}, "at 600 K": {"pure": 165, "with_defects": 85.1}, "with boundaries that limit free paths to 20 nm, at 300 K": {"pure": 33.0, "with_defects": 26.1}, "with boundaries that limit free paths to 100 nm, at 300 K": {"pure": 98.2, "with_defects": 57.1}, "with boundaries that limit free paths to 1000 nm, at 300 K": {"pure": 251, "with_defects": 90.7}}, "below_which_half_of_the_heat_is_carried_by_relaxation_times_at_300_K": {"frequency_THz": {"pure": 5.1}, "free_path_nm": {"pure": 820}}, "mean_scattering_rates_of_phonons_at_300_K_per_ns": {"2 THz": {"by_the_defects": 9.7, "by_their_mass_alone": 4.3, "by_their_bonds_alone": 0.12, "in_the_pure_crystal": 1.8}, "3 THz": {"by_the_defects": 1200, "by_their_mass_alone": 56, "by_their_bonds_alone": 0.71, "in_the_pure_crystal": 6.0}, "4 THz": {"by_the_defects": 83, "by_their_mass_alone": 770, "by_their_bonds_alone": 2.8, "in_the_pure_crystal": 5.9}, "6 THz": {"by_the_defects": 41, "by_their_mass_alone": 130, "by_their_bonds_alone": 42, "in_the_pure_crystal": 20}, "8 THz": {"by_the_defects": 65, "by_their_mass_alone": 63, "by_their_bonds_alone": 140, "in_the_pure_crystal": 30}, "12 THz": {"by_the_defects": 99, "by_their_mass_alone": 69, "by_their_bonds_alone": 85, "in_the_pure_crystal": 91}}}, "lowest_resonance": {"frequency_THz": 2.9}, "the_guest's_neighbours": [{"to": "3 C", "distance_Å": 2.11, "stretching_constant_eV_per_Å2": 7.3}, {"to": "1 C", "distance_Å": 2.12, "stretching_constant_eV_per_Å2": 6.4}], "Si's_neighbours_in_the_pure_crystal": [{"to": "4 C", "distance_Å": 1.88, "stretching_constant_eV_per_Å2": 10.5}], "principal_stiffnesses_against_moving_that_atom_alone_eV_per_Å2": {"Au": [12.9, 13.4, 13.4], "Si in the pure crystal": [26.4, 27.1, 27.1]}}, "PBEsol": {"mean_conductivity_at_300_K_W_per_m_K": {"pure": 415, "1e17 per cm³": 410, "1e18 per cm³": 385, "1e19 per cm³": 292, "1e20 per cm³": 125, "1e21 per cm³": 30.8}, "defects_per_cm3_that_lower_it_by": {"a tenth": 1.6e+18, "half": 3.3e+19}, "with_1e20_defects_per_cm3": {"fall_at_300_K_percent": 70, "added_thermal_resistivity_at_300_K_m_K_per_kW": 5.6, "conductivity_at_300_K_with_part_of_the_scattering_W_per_m_K": {"the change of mass alone": 123, "the change of the bonds alone": 244}, "other_conductivities_W_per_m_K": {"across c, at 300 K": {"pure": 440, "with_defects": 131}, "along c, at 300 K": {"pure": 363, "with_defects": 114}, "at 200 K": {"pure": 888, "with_defects": 162}, "at 400 K": {"pure": 262, "with_defects": 104}, "at 600 K": {"pure": 151, "with_defects": 78.1}, "with boundaries that limit free paths to 20 nm, at 300 K": {"pure": 31.6, "with_defects": 25.0}, "with boundaries that limit free paths to 100 nm, at 300 K": {"pure": 92.0, "with_defects": 53.9}, "with boundaries that limit free paths to 1000 nm, at 300 K": {"pure": 230, "with_defects": 85.0}}, "below_which_half_of_the_heat_is_carried_by_relaxation_times_at_300_K": {"frequency_THz": {"pure": 4.9}, "free_path_nm": {"pure": 850}}, "mean_scattering_rates_of_phonons_at_300_K_per_ns": {"2 THz": {"by_the_defects": 13, "by_their_mass_alone": 5.2, "by_their_bonds_alone": 0.14, "in_the_pure_crystal": 2.2}, "3 THz": {"by_the_defects": 950, "by_their_mass_alone": 80, "by_their_bonds_alone": 0.8, "in_the_pure_crystal": 6.0}, "4 THz": {"by_the_defects": 65, "by_their_mass_alone": 800, "by_their_bonds_alone": 3.2, "in_the_pure_crystal": 5.8}, "6 THz": {"by_the_defects": 41, "by_their_mass_alone": 110, "by_their_bonds_alone": 64, "in_the_pure_crystal": 23}, "8 THz": {"by_the_defects": 78, "by_their_mass_alone": 60, "by_their_bonds_alone": 120, "in_the_pure_crystal": 35}, "12 THz": {"by_the_defects": 100, "by_their_mass_alone": 67, "by_their_bonds_alone": 85, "in_the_pure_crystal": 100}}}, "lowest_resonance": {"frequency_THz": 2.8}, "the_guest's_neighbours": [{"to": "3 C", "distance_Å": 2.1, "stretching_constant_eV_per_Å2": 7.5}, {"to": "1 C", "distance_Å": 2.12, "stretching_constant_eV_per_Å2": 6.9}], "Si's_neighbours_in_the_pure_crystal": [{"to": "4 C", "distance_Å": 1.89, "stretching_constant_eV_per_Å2": 10.1}], "principal_stiffnesses_against_moving_that_atom_alone_eV_per_Å2": {"Au": [13.0, 13.1, 13.1], "Si in the pure crystal": [24.6, 25.3, 25.3]}}}, "agreement": "At 300 K, 1e20 of these defects per cm³ lower the mean conductivity by 68% in r²SCAN, 70% in HSE06 and 70% in PBEsol. So the methods agree closely on the added resistivity, whose largest value is 1.07 times the smallest. Beside that of the Si that it replaces, the guest's mean stiffness is 52% lower in r²SCAN, 51% lower in HSE06 and 48% lower in PBEsol. In every method the change of mass alone scatters more than that of the bonds. The lowest resonance is at 2.9 THz in r²SCAN, 2.9 THz in HSE06 and 2.8 THz in PBEsol.", "structure": {"host": {"cell_in_Å": {"r²SCAN": {"a": 3.076, "c": 10.071}, "HSE06": {"a": 3.069, "c": 10.048}, "PBEsol": {"a": 3.079, "c": 10.08}}, "sites_in_r²SCAN": [["Si", "2a", 0.0, 0.0, 0.0], ["Si", "2b", 0.3333, 0.6667, 0.25], ["C", "2a", 0.0, 0.0, 0.1874], ["C", "2b", 0.3333, 0.6667, 0.4381]], "starting_structure": "a calculated one from the Alexandria database"}, "the_guest's_place_in_r²SCAN_as_fractions_of_the_cell": [0.335, 0.668, 0.249], "nearby_atoms_in_r²SCAN_in_Å_from_the_guest_with_x_along_a_and_y_in_the_plane_of_a_and_b": [["Au", 0.0, 0.0, 0.0], ["C", 0.0, -2.0, -0.71], ["C", -1.74, 1.0, -0.71], ["C", 1.73, 1.0, -0.71], ["C", 0.0, 0.0, 2.14], ["Si", 3.1, -0.01, 0.01], ["Si", 1.55, 2.69, 0.01], ["Si", -1.56, 2.69, 0.01], ["Si", 1.55, -2.69, 0.01], ["Si", 1.55, 0.89, -2.55], ["Si", -3.11, -0.01, 0.01], ["Si", -1.56, -2.69, 0.01], ["Si", 0.0, -1.8, -2.55], ["Si", -1.56, 0.89, -2.55], ["Si", 0.0, -1.8, 2.56], ["Si", -1.56, 0.9, 2.56], ["Si", 1.56, 0.9, 2.56]]}, "notes": {"on all the methods": ["These values are for this defect alone, spread at random, with no clusters or precipitates. The higher concentrations may be far more than the crystal can dissolve.", "Scattering by the defect's spin, or by its hopping between equivalent distortions, is left out.", "Spin–orbit coupling is left out.", "In r²SCAN, the added resistivity at 1e20 per cm³ changes by 4.3% without the finest mesh of wavevectors, by relaxation times, and by 2% if the second neighbours' own force constants come from the strain alone.", "In the small supercell, one k-point leaves a force of up to 0.19 eV/Å in r²SCAN on the structure that was relaxed with several. So the defect feels its periodic images strongly there, and the other methods' differences from r²SCAN are less sure.", "The pure crystal's own force constants and scattering rates were calculated once beforehand, in 392 core-hours, which the runs below leave out."], "on PBEsol": ["Left free, it lost some of the symmetry of r²SCAN's structure in the small supercell, but gained under 1 meV by that. The single k-point lacks that symmetry too and is the likely cause, so it was relaxed again with the symmetry held, and that is the structure used."]}, "run_times": ["r²SCAN relaxation in VASP, 2 runs (72 to 256 atoms): 604 to 2,459 s each on 32 vCPUs (AMD EPYC).", "r²SCAN relaxation in VASP (72 atoms): 70 s on 16 vCPUs (Intel Xeon).", "r²SCAN force constants in VASP, 2 runs (72 atoms): 401 to 3,698 s each on 16 vCPUs (AMD EPYC).", "the change in the force constants, and the supercell's stability, 4 runs: 1 to 2 s each on 4 vCPUs (AMD EPYC, Intel Xeon).", "r²SCAN force constants in VASP, 3 runs (256 atoms): 3,278 to 4,533 s each on 32 vCPUs (AMD EPYC, Intel Xeon).", "the T-matrix, and the Boltzmann equation in phono3py, 3 runs: 363 to 383 s each on 16 vCPUs (AMD EPYC).", "the scattering's phase shifts, for any resonances, 3 runs: 77 to 81 s each on 16 vCPUs (AMD EPYC).", "HSE06 relaxation in VASP (72 atoms): 459 s on 16 vCPUs (AMD EPYC).", "HSE06 single point, with the orbitals' phases, in VASP (72 atoms): 225 s on 16 vCPUs (AMD EPYC).", "HSE06 force constants in VASP, 2 runs (72 atoms): 999 to 1,756 s each on 16 vCPUs (AMD EPYC, Intel Xeon).", "PBEsol relaxation in VASP, 2 runs (72 atoms): 125 to 135 s each on 16 vCPUs (AMD EPYC).", "PBEsol force constants in VASP (72 atoms): 505 s on 16 vCPUs (Intel Xeon)."]}